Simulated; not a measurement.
{"formula": "K4IBr3", "space_group": "Cmmm", "property": "effective masses", "method": {"name": "r²SCAN+rVV10 without spin–orbit coupling or phonons, as the bare bands' conductivity masses, averaged over each edge's carriers at 300 K", "program": "The DFT code and BoltzTraP2 26.3.1", "known_error": "In our tests against HSE06 with spin–orbit coupling, r²SCAN's mean masses were 8% off for the electrons of 12 semiconductors and 13% off for the holes of nine, which were mostly too light."}, "notes": ["A carrier's mass is the harmonic mean over directions.", "The distance to the next band is the least at one k-point, among the states within 0.1 eV of the edge.", "Spin–orbit coupling on its heavy atoms can change the masses markedly.", "The remaining notes are on the crystal's structure and ground state.", "The gap of a halide in r²SCAN+rVV10 is typically 25 to 35% too narrow, by our tests.", "With spin–orbit coupling a gap in r²SCAN+rVV10 is usually too narrow, so it needn't be nearer the real one than the gap without."], "values": {"electron_mass_mₑ": 0.38, "electron_masses_by_direction_mₑ": {"along a": 0.38, "along b": 0.38, "along c": 0.39}, "electron_density_of_states_mass_mₑ": 0.37, "effective_density_of_conduction_states_at_300_K_per_cm3": 5.7e+18, "conduction_bottom_at": "Γ", "distance_to_the_next_conduction_band_eV": 0.99, "hole_mass_mₑ": 2.3, "hole_masses_by_direction_mₑ": {"along c": 0.83, "along a": 29, "along b": 29}, "hole_density_of_states_mass_mₑ": 4.1, "effective_density_of_valence_states_at_300_K_per_cm3": 2.1e+20, "valence_top_at": "Γ", "distance_to_the_next_valence_band_eV": 0.08}, "structure": {"cell": {"a": 9.424, "b": 13.326, "c": 4.71}, "sites": [["K", "4g", 0.2378, 0, 0], ["K", "4j", 0, 0.2441, 0.5], ["I", "2c", 0.5, 0, 0.5], ["Br", "2d", 0, 0, 0.5], ["Br", "4e", 0.25, 0.25, 0]], "relaxed_in": "r²SCAN+rVV10", "starting_structure": "a calculated one from the Alexandria database"}, "ground_state": {"method": "r²SCAN+rVV10", "program": "dft", "energy_above_hull_meV_per_atom": 8, "magnetic_order": "none"}, "run_times": {"this_property": ["r²SCAN+rVV10 single point with band energies (8 atoms, 32 k-points, bands at 45 k-points): 13 s on 4 vCPUs (Intel Xeon).", "r²SCAN+rVV10 single point with band energies, 4 runs (8 atoms, 32 k-points): from 8 s (bands at 320 k-points) to 12 s (bands at 247 k-points) on 16 vCPUs (Intel Xeon), summing to 41 s.", "BoltzTraP2, band interpolation and Boltzmann transport (8 atoms, 4 bands, 397 irreducible k-points): 6 s on 4 vCPUs (AMD EPYC).", "Together these used 12 vCPU-minutes."]}}